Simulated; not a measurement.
{"formula": "Cs2CuH3", "space_group": "P6_3/mmc", "property": "effective masses", "method": {"name": "r²SCAN+rVV10 without spin–orbit coupling or phonons, as the bare bands' conductivity masses, averaged over each edge's carriers at 300 K", "program": "The DFT code and BoltzTraP2 26.3.1", "known_error": "In our tests against HSE06 with spin–orbit coupling, r²SCAN's mean masses were 8% off for the electrons of 12 semiconductors and 13% off for the holes of nine, which were mostly too light."}, "notes": ["A carrier's mass is the harmonic mean over directions.", "The distance to the next band is the least at one k-point, among the states within 0.1 eV of the edge.", "Coordinates of k are in the reciprocal axes of the conventional cell.", "The remaining notes are on the crystal's structure and ground state.", "The gap in r²SCAN+rVV10 is typically 20 to 30% too narrow, by our tests."], "caution": "Some of these results are doubtful; see the notes after them.", "structure": {"cell": {"a": 6.658, "c": 7.39}, "sites": [["Cs", "2a", 0, 0, 0], ["Cs", "2c", "1/3", "2/3", 0.25], ["Cu", "2d", "1/3", "2/3", 0.75], ["H", "6h", 0.8041, 0.6082, 0.25]], "relaxed_in": "r²SCAN+rVV10", "starting_structure": "a calculated one, made by putting other elements into a structure from the Materials Project or the Crystallography Open Database and relaxing it with the learned potential PET-OMat"}, "values": {"electron_mass_mₑ": 1.1, "electron_masses_by_direction_mₑ": {"in the ab plane": 6.7, "along c": 0.42}, "electron_density_of_states_mass_mₑ": 4.0, "effective_density_of_conduction_states_at_300_K_per_cm3": 2e+20, "conduction_bottom_at": "near k = (0, 0, 0.37)", "distance_to_the_next_conduction_band_eV": 0.0, "hole_mass_mₑ": 1.2, "hole_masses_by_direction_mₑ": {"in the ab plane": 1.0, "along c": 1.9}, "hole_density_of_states_mass_mₑ": 1.8, "effective_density_of_valence_states_at_300_K_per_cm3": 6.1e+19, "valence_top_at": "K", "distance_to_the_next_valence_band_eV": 0.18}, "ground_state": {"method": "r²SCAN+rVV10", "program": "dft", "energy_above_hull_meV_per_atom": 59, "magnetic_order": "none"}, "notes_on_the_results": {"notes": ["A check of the slopes at some points suggests that the interpolation makes the electrons about 10% too light.", "The remaining notes are on the crystal's structure and ground state.", "Another structure of this formula, one from Alexandria in space group C2/c, lies 14 meV per atom below the crystal."]}, "run_times": {"this_property": ["r²SCAN+rVV10 single point with band energies, 2 runs (12 atoms, 48 k-points): 7 s (bands at 1 k-point) and 11 s (bands at 32 k-points) on 4 vCPUs (Intel Xeon).", "r²SCAN+rVV10 single point with band energies, 5 runs (12 atoms, 48 k-points): from 5 s (bands at 173 k-points) to 30 s (bands at 320 k-points) on 16 vCPUs, summing to 60 s.", "BoltzTraP2, band interpolation and Boltzmann transport (12 atoms, 6 bands, 642 irreducible k-points): 34 s on 4 vCPUs (AMD EPYC).", "Together these used 19 vCPU-minutes."]}}